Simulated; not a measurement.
{"reaction": "AsCl2(hmds) → AsCl2 + hmds", "what": "Loss of hmds from (bis(trimethylsilyl)amino)dichloroarsine as a radical, in the gas", "ligands": {"hmds": "bis(trimethylsilyl)amido"}, "about": "Each species is calculated as one uncharged molecule in vacuum, in its lowest form found, whatever its form in a real solid, liquid or vapour. Molecules are chosen to fill series, and some have never been made.", "series": ["Loss of hmds from MCl2(hmds) as a radical, in the gas", "Loss of X from AsCl2X as a radical, in the gas", "Loss of hmds from As(hmds)Z2 as a radical, in the gas"], "method": {"program": "The DFT code, in Gaussian basis sets, with all electrons and scalar relativity (X2C).", "structures": "Shapes, conformers and spins were searched with the learned potential OrbMol-v2. The lowest few of each spin were then relaxed in PBE0-D3(BJ), which also gave the harmonic vibrations. That used x2c-TZVPPall on C and H, and the energies' basis on other atoms.", "energies": "Single points on those structures, each with a search for lower electronic states, in x2c-TZVPPall (quadruple zeta from K on) with added diffuse functions, and with no counterpoise correction. Open shells are unrestricted, and so is a singlet where that lowers it. Each species has the spin that is lowest in ωB97M-V, which is the main method. ωB97M(2) is a double hybrid.", "CCSD(T)": "On restricted Hartree–Fock orbitals, in x2c-TZVPPall, plus MP2's change on going to x2c-QZVPPall with added diffuse functions. Hf to Hg instead have cc-pwCVTZ-PP and cc-pwCVQZ-PP, with core potentials. The valence is correlated, with any shells just under it, and the rest is frozen. It isn't extrapolated to a complete basis.", "thermal_terms": "An ideal gas at 1 bar, of rigid rotors with PBE0-D3(BJ)'s unscaled harmonic vibrations. The entropy of modes under about 100 cm⁻¹ is damped by Grimme's formula. Only one conformer counts, so entropies and free energies of floppy molecules are rough. All the methods share these terms, and the spin–orbit shift.", "charges_and_bond_orders": "Intrinsic charges and spin populations come from the DFT code's own form of intrinsic atomic orbitals, and bond orders are Wiberg–Mayer indices in similar orbitals.", "spin_orbit_coupling": "Only degenerate radicals' first-order lowering is counted, from their PBE0 orbitals, or for a free atom from the DFT code's built-in PBE atom."}, "check_against_measurements": "This reaction counts as unchecked, as the check had too few cases like it. On 36 measured main-group bond enthalpies (nearly all to H, halogens or alkyls, and none of them to Ga or In), ωB97M-V is off by a mean of 10 kJ/mol (3.1%), and passes the marks that were set beforehand.", "check_of_the_search": "Of 139 random reactions that were searched again, with 2.5 times the effort and other random starts, 0 of 263 species and 2 of 32 saddles came out over 4 kJ/mol lower. The largest fall in a barrier was 41 kJ/mol (13%). The reaction enthalpies moved by a mean of 0.1 kJ/mol (0.04%). That leaves out 1 whose repeat hadn't ended.", "products_less_reactants": {"enthalpy_at_298_K_kJ_per_mol": {"ωB97M-V": 311.0, "PBE0-D3(BJ)": 304.4, "r²SCAN-D4": 286.8, "ωB97M(2)": 323.4, "CCSD(T)": 317.7}, "agreement": "The 5 values agree on its sign. They span 37 kJ/mol, or 12% of ωB97M-V's.", "its_parts_kJ_per_mol": {"ωB97M-V electronic energy": 320.8, "spin–orbit shift": 0.0, "PBE0-D3(BJ) zero-point energy": -12.3, "heating to 298 K": 2.5}, "PBE0-D3(BJ)_entropy_at_298_K_J_per_mol_K": 221, "ωB97M-V_Gibbs_energy_at_1_bar_kJ_per_mol": {"298 K": 245, "500 K": 200, "700 K": 157}, "D3(BJ)_dispersion's_part_of_PBE0's_value_kJ_per_mol": 33.5}, "the_broken_bond_in_PBE0-D3(BJ)": {"ligand": "hmds", "distances_Å": {"As–N": 1.807}, "bond_order": 1.01, "relaxed_force_constant_N_per_m": 342, "ligand's_intrinsic_charge_e": -0.21, "ligand's_Bader_charge_e": -0.41, "electronic_energy_to_part_the_unrelaxed_fragments_kJ_per_mol": 333, "their_relaxation_afterwards_kJ_per_mol": {"the rest": -5, "the ligand": -15}}, "ceilings_on_the_rate": {"method": "A rough ceiling, as no path was searched: the equilibrium constant, times the rate at which the two products would rejoin if every collision of hard spheres 5 Å across did so, and at most kT/h. A barrier to rejoining, a change of spin or the need to line up makes the real rate lower, perhaps by powers of ten. It's the forward rate alone, in the high-pressure limit, so a small molecule at a reactor's pressure can be far slower, and a surface far faster. The rates aren't checked against measurements, and an error of 10 kJ/mol changes one 8-fold at 300 °C. The methods share their entropies, whose error can be tenfold too, and isn't in the spread.", "200 °C": {"log10_of_the_rate_per_s": {"ωB97M-V": -13.1, "PBE0-D3(BJ)": -12.4, "r²SCAN-D4": -10.5, "ωB97M(2)": -14.5, "CCSD(T)": -13.9}, "spread_across_methods_in_powers_of_ten": 4.0, "in_ωB97M-V": {"set_by": "the products' parting", "ΔH_kJ_per_mol": 309, "log10_of_the_prefactor_of_exp(−ΔH/RT)_per_s": 21.0}}, "300 °C": {"log10_of_the_rate_per_s": {"ωB97M-V": -7.2, "PBE0-D3(BJ)": -6.6, "r²SCAN-D4": -5.0, "ωB97M(2)": -8.3, "CCSD(T)": -7.8}, "spread_across_methods_in_powers_of_ten": 3.3, "in_ωB97M-V": {"set_by": "the products' parting", "ΔH_kJ_per_mol": 308, "log10_of_the_prefactor_of_exp(−ΔH/RT)_per_s": 20.9}}, "400 °C": {"log10_of_the_rate_per_s": {"ωB97M-V": -3.1, "PBE0-D3(BJ)": -2.5, "r²SCAN-D4": -1.2, "ωB97M(2)": -4.0, "CCSD(T)": -3.6}, "spread_across_methods_in_powers_of_ten": 2.8, "in_ωB97M-V": {"set_by": "the products' parting", "ΔH_kJ_per_mol": 307, "log10_of_the_prefactor_of_exp(−ΔH/RT)_per_s": 20.7}}}, "species": [{"species": "AsCl2(hmds)", "name": "(bis(trimethylsilyl)amino)dichloroarsine", "formula": "C6H18AsCl2NSi2", "spin": "singlet", "starts_relaxed": {"by the learned potential": 36, "by DFT, until clearly higher": 2}, "in_PBE0-D3(BJ)": {"bonds_to_the_centre": [{"ligand": "Cl", "count": 2, "distances_Å": {"As–Cl": 2.212}, "bond_order": 0.83, "relaxed_force_constant_N_per_m": 181, "ligand's_intrinsic_charge_e": -0.34}, {"ligand": "hmds", "count": 1, "distances_Å": {"As–N": 1.807}, "bond_order": 1.01, "relaxed_force_constant_N_per_m": 342, "ligand's_intrinsic_charge_e": -0.21}], "angles_degrees": {"Cl–As–Cl": [98], "Cl–As–N": [102]}, "centre's_charge_e": {"intrinsic": 0.87, "Bader": 1.44}, "dipole_moment_D": 3.56, "highest_filled_level_eV": -7.52, "orbital_gap_eV": 6.34, "zero_point_energy_kJ_per_mol": 610.6, "entropy_at_298_K_J_per_mol_K": 609, "strongest_harmonic_infrared_bands_[cm⁻¹,km/mol]": [[866, 139], [898, 530], [912, 458], [1275, 102], [1283, 126]], "atoms_Å": "As 0.000 0.000 0.000; Cl -0.339 -0.107 -2.183; Cl 0.912 2.010 0.067; C -0.877 -2.137 2.118; Si -2.268 -0.952 1.697; C -2.874 -0.212 3.303; C -3.609 -1.944 0.858; N -1.662 0.326 0.629; Si -2.609 1.803 0.327; C -2.237 3.043 1.673; C -2.280 2.545 -1.350; C -4.434 1.381 0.358; H -0.028 -1.648 2.601; H -0.504 -2.696 1.258; H -1.282 -2.866 2.826; H -3.228 -1.011 3.958; H -3.694 0.495 3.172; H -2.061 0.307 3.815; H -3.866 -2.812 1.470; H -3.260 -2.308 -0.111; H -4.520 -1.369 0.693; H -1.182 3.319 1.663; H -2.475 2.646 2.661; H -2.829 3.950 1.523; H -2.890 3.450 -1.429; H -2.575 1.866 -2.151; H -1.240 2.825 -1.506; H -4.787 0.957 1.298; H -4.693 0.695 -0.450; H -4.989 2.309 0.191"}}, {"species": "AsCl2", "name": "arsenic dichloride", "formula": "AsCl2", "spin": "doublet", "⟨S²⟩_in_ωB97M-V": 0.753, "starts_relaxed": {"by the learned potential": 8, "by DFT, until clearly higher": 3}, "in_PBE0-D3(BJ)": {"bonds_to_the_centre": [{"ligand": "Cl", "count": 2, "distances_Å": {"As–Cl": 2.158}, "bond_order": 1.02, "relaxed_force_constant_N_per_m": 240, "ligand's_intrinsic_charge_e": -0.25}], "angles_degrees": {"Cl–As–Cl": [101]}, "centre's_charge_e": {"intrinsic": 0.51, "Bader": 0.94}, "centre's_intrinsic_spin_population": 0.87, "dipole_moment_D": 1.55, "highest_filled_level_eV": -6.62, "orbital_gap_eV": 3.27, "zero_point_energy_kJ_per_mol": 5.9, "entropy_at_298_K_J_per_mol_K": 300, "strongest_harmonic_infrared_bands_[cm⁻¹,km/mol]": [[161, 1], [402, 94], [425, 27]], "atoms_Å": "As 0.000 0.000 0.000; Cl -0.636 -0.340 2.035; Cl 1.791 -1.202 -0.069"}}, {"species": "hmds", "name": "bis(trimethylsilyl)aminyl radical", "formula": "C6H18NSi2", "smiles": "C[Si](C)(C)[N][Si](C)(C)C", "spin": "doublet", "⟨S²⟩_in_ωB97M-V": 0.754}], "run_times": ["search over shapes, conformers and spins, with the learned potential OrbMol-v2, 3 runs (3 to 30 atoms): 11 to 235 s each on 4 vCPUs (AMD EPYC, Intel Xeon).", "PBE0-D3(BJ) relaxations and vibrations, in the DFT code (30 atoms): 275 s on 16 vCPUs (AMD EPYC).", "single points in four functionals, with PBE0's charges and bond orders, in the DFT code (30 atoms): 207 s on 16 vCPUs (Intel Xeon).", "PBE0-D3(BJ) relaxations and vibrations, in the DFT code (3 atoms): 106 s on 4 vCPUs (AMD EPYC).", "single points in four functionals, with PBE0's charges and bond orders, in the DFT code (3 atoms): 32 s on 4 vCPUs (AMD EPYC).", "PBE0-D3(BJ) relaxations and vibrations, in the DFT code (27 atoms): 251 s on 8 vCPUs (AMD EPYC).", "single points in four functionals, with PBE0's charges and bond orders, in the DFT code (27 atoms): 218 s on 8 vCPUs (AMD EPYC).", "CCSD(T) in a triple-zeta basis, and MP2 in a quadruple-zeta one, in the DFT code, 2 runs (27 to 30 atoms): 46 to 80 s each on one H200.", "CCSD(T) in a triple-zeta basis, and MP2 in a quadruple-zeta one, in the DFT code (3 atoms): 23 s on 4 vCPUs (AMD EPYC).", "PBE0-D3(BJ) single points of the two unrelaxed fragments, in the DFT code (27 atoms): 16 s on 8 vCPUs (AMD EPYC)."]}